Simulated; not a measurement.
{"formula": "LaAgOS", "space_group": "P4/nmm", "property": "point defect", "of": {"defect": "Ag vacancy"}, "method": {"name": "DD-RSH-CAM supercell at one k-point, with the atoms held where r²SCAN left them after a search in PBEsol, and corrected for its size", "program": "VASP 6.6.1, with our DFT code for the band gap and the permittivities, and pydefect 0.10.1 for the correction"}, "notes": ["Charges from +1 to −1 were calculated, in a supercell of 64 atoms whose images lie 11.5 Å apart. There, at one mean-value k-point, away from Γ, VASP relaxed eight defect structures with PBEsol, and then, with r²SCAN, the best at each charge that the defect held. A relaxation stops, often at its first step in the second functional, once it is predicted to gain under 4 meV more in the first or 8 meV in the second, and that gain is counted. One that runs out of steps may have up to 50 meV left. The size correction (after Kumagai and Oba) uses a static permittivity of 16 to 32 by axis.", "Only the nearest neighbours are listed, so longer bonds may be left out.", "The remaining notes are on the crystal's structure and ground state.", "r²SCAN puts Cu's and Ag's filled d levels too high, so such a compound's gap is typically 0.6 to 1.1 eV too narrow, and can close."], "caution": "Some of these results are doubtful; see the notes after them.", "structure": {"origin_choice": 2, "cell": {"a": 4.069, "c": 9.1}, "sites": [["Ag", "2a", 0.75, 0.25, 0], ["La", "2c", 0.25, 0.25, 0.3646], ["O", "2b", 0.75, 0.25, 0.5], ["S", "2c", 0.25, 0.25, 0.8081]], "relaxed_in": "r²SCAN", "starting_structure": "a measured one from the Crystallography Open Database"}, "values": {"host_band_gap_eV": 2.81, "stable_charges": [0, -1], "transition_levels": [{"charges": "0/-1", "above_valence_band_eV": 0.02, "below_conduction_band_eV": 2.79, "kind": "shallow acceptor"}]}, "ground_state": {"method": "r²SCAN", "program": "our DFT code", "energy_above_hull_meV_per_atom": 0, "magnetic_order": "none"}, "notes_on_the_results": {"notes": ["The perfect crystal gains by a distortion that a defect or a carrier set off in another calculation, so it is probably unstable at 0 K, and these numbers are for the undistorted form.", "VASP then ran DD-RSH-CAM on two of the defect's structures and on the perfect cell, with the atoms held. Those are the states that were stable in r²SCAN or might become so, and the hybrid hasn't tested any other charge. The valence-band top is the perfect cell's highest level, moved by r²SCAN's step from its k-point to the true top, and the gap of 2.8 eV is DD-RSH-CAM's by our DFT code. DD-RSH-CAM's share of exact exchange falls from 100% at short range to 16% at long range, which is the inverse of the crystal's electronic permittivity, and is half way between at 0.4 Å.", "As the Fermi level rises through the gap, the defect's charge goes from 0 to −1. (0/−1) is shallow: no deeper state of its hole was found, and a hydrogen-like model with a calculated band mass of 0.96 free-electron masses binds it by roughly 0.021 eV. No positive state was found to be stable in the gap.", "Counting from the valence-band top, the study from r²SCAN's energies, in HSE06's gap of 2.4 eV, has (0/−1) shallow, about 0.021 eV from the valence-band top by a hydrogen-like model.", "At a charge of −1, one Ag atom nearby moves 1.4 Å, to lie between two empty sites, and then has 2 S at 2.38 Å.", "In DD-RSH-CAM some of the charge is in a band at a charge of 0, so that state is left out.", "These further numbers aren't settled. A state at a charge of 0 isn't counted, since some of the charge is in a band. If it is counted, then by DD-RSH-CAM's own states, at 0 and −1, (0/−1) lies 0.29 eV above the valence-band top. The energy of so spread a hole depends on the cell. At its one k-point, the perfect crystal's highest filled level lies 0.12 eV below the valence-band top, and the hole gains up to 0.27 eV by exchange with itself.", "A shallow level's depth isn't the hybrid's own, since the model takes its mass and permittivity from the study in r²SCAN. In our tests on nine oxides of Zn, Cd or main-group metals, DD-RSH-CAM's gap was always wider than the measured one, by 0.7 eV on average. So this gap may be too wide, and levels may lie nearer one edge or both than is given."], "on_the_method": {"known_error": "This sort of defect wasn't checked systematically, but donors' levels deeper than 0.1 eV were 0.4 eV from measured ones on average, and anion vacancies' 0.2 eV."}}, "run_times": {"this_property": ["Our DFT code, r²SCAN DFPT permittivity and Born charges with their ground state (8 atoms, 100 k-points, further k-points of its own for the field's response): 37 s on 4 vCPUs (AMD EPYC).", "Our DFT code, RPA@r²SCAN dielectric matrix at one q-point with its ground state (8 atoms, 4 k-points, 628 empty bands, 150 eV screening cutoff): 10 s on 16 vCPUs (AMD EPYC).", "Our DFT code, DD-RSH-CAM single point (8 atoms, 64 k-points): 25 s on 16 vCPUs (AMD EPYC).", "Our DFT code, r²SCAN single point (8 atoms, 64 k-points): 6 s on 4 vCPUs (AMD EPYC).", "Our DFT code, HSE06 single point (8 atoms, 64 k-points): 19 s on 16 vCPUs (AMD EPYC).", "Our DFT code, r²SCAN single point with band energies (8 atoms, 128 k-points, bands at 4 k-points): 9 s on 4 vCPUs (AMD EPYC).", "Our DFT code, r²SCAN DFPT Γ-point phonons, permittivity and Born charges with their ground state (8 atoms, 100 k-points, further k-points of its own for the field's response): 22 s on 16 vCPUs (AMD EPYC).", "pydefect, finite-size charge corrections, 8 runs: 2 s each on 4 vCPUs, summing to 16 s.", "Its runs, timed or not, include those on the perfect crystal, and the semilocal search for the defect's structures."]}}